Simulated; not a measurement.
{"formula": "Cd2MnSbO6", "space_group": "C2/m", "property": "effective masses", "method": {"name": "r²SCAN+U without spin–orbit coupling or phonons, as the bare bands' conductivity masses, averaged over each edge's carriers at 300 K", "program": "The DFT code and BoltzTraP2 26.3.1"}, "notes": ["A carrier's mass is the harmonic mean over directions.", "The distance to the next band is the least at one k-point, among the states within 0.1 eV of the edge.", "The moments are held in their order, which a real crystal may have lost at 300 K. Another order, even of nearly the same energy, can halve or double a heavy mass.", "Values are capped at 50 mₑ. A heavier mass is only rough, and the interpolation's noise can make it far too light.", "These masses can depend strongly on the U, and with the same U two codes differed by a quarter in one of our tests. Real carriers in such a crystal may hop as small polarons, which are left out.", "The remaining notes are on the crystal's structure and ground state.", "In our tests on oxides, the gap in r²SCAN with a U missed measured ones by 0.5 eV on average, and was about as often too wide as too narrow.", "r²SCAN+U can choose the wrong magnetic order, or give one to a crystal that really has none."], "caution": "Some of these results are doubtful; see the notes after them.", "values": {"electron_mass_mₑ": 2.8, "electron_masses_by_direction_mₑ": {"along b": 0.99, "at 9° from the normal to the bc plane": 26, "at 9° from c": "over 50"}, "electron_density_of_states_mass_mₑ": 7.0, "effective_density_of_conduction_states_at_300_K_per_cm3": 4.7e+20, "distance_to_the_next_conduction_band_of_its_spin_eV": 1.69, "hole_mass_mₑ": 8.6, "hole_masses_by_direction_mₑ": {"along b": 5.1, "at 5° from a": 7.4, "at 5° from the normal to the ab plane": "over 50"}, "hole_density_of_states_mass_mₑ": 15, "effective_density_of_valence_states_at_300_K_per_cm3": 1.5e+21, "distance_to_the_next_valence_band_of_its_spin_eV": 0.2}, "structure": {"cell": {"a": 9.587, "b": 5.433, "c": 5.298, "beta": 121.87}, "sites": [["Cd", "4i", 0.2525, 0, 0.7781], ["Mn", "2a", 0, 0, 0], ["Sb", "2d", 0, 0.5, 0.5], ["O", "4i", 0.2703, 0, 0.3899], ["O", "8j", 0.0658, 0.2456, 0.8188]], "relaxed_in": "r²SCAN+U (U = 1.7 eV on Mn)", "starting_structure": "a calculated one from the Alexandria database"}, "ground_state": {"method": "r²SCAN+U", "program": "dft", "energy_above_hull_meV_per_atom": 34, "magnetic_order": "antiferromagnetic"}, "notes_on_the_results": {"notes": ["Electrons: 0.99 mₑ along b, 26.2 at 9° from the normal to the bc plane and 55 at 9° from c, with a harmonic mean of 2.81. Their density-of-states mass, with all bands and valleys, is 7.03 mₑ. At the edge's own wavevector, the next band of its spin lies 2.04 eV higher. Among the states within 0.1 eV of the edge, that vertical distance falls to about 1.69 eV.", "Holes: 5.11 mₑ along b, 7.44 at 5° from a and 51 at 5° from the normal to the ab plane, with a harmonic mean of 8.57. Their density-of-states mass, with all bands and valleys, is 15.3 mₑ. At the edge's own wavevector, the next band of its spin lies 0.57 eV lower. Among the states within 0.1 eV of the edge, that vertical distance falls to about 0.20 eV.", "The gap of these bands, 1.65 eV, is well under HSE06's, 2.99, but HSE06 can overstate the gaps of such compounds, so either may be the nearer.", "The magnetic cell is twice as large as the crystal's primitive cell. That folds the bands, so the next band can be the same one, brought from another wavevector."], "on_the_method": {"known_error": "We have no test on magnets or on bands as narrow as its holes', whose masses depend strongly on the functional and the U, and whose real carriers often hop as small polarons."}}, "run_times": {"this_property": ["r²SCAN+U single point with band energies, 6 runs (20 atoms, 192 k-points, spin-polarised): from 9 s (bands at 1 k-point) to 50 s (bands at 320 k-points) on 16 vCPUs, summing to 3.7 min.", "BoltzTraP2, band interpolation and Boltzmann transport (20 atoms, 8 bands, 578 irreducible k-points): 8 s on 4 vCPUs (AMD EPYC).", "Together these used 59 vCPU-minutes."]}}